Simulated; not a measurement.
{"material": "amorphous As₂₉Ga₁₈S₅₃", "nominal_atomic_percent": {"As": 29.0, "Ga": 18.0, "S": 53.0}, "how_its_cells_were_made": "A learned potential (a NEP) cooled 6 melts of about 100 atoms (starting temperature 1200 K) at 0.7 K/ps, under 0.3 GPa, and another, PET-MAD, annealed them. VASP, in r²SCAN+rVV10 without spin, then relaxed each glass's atoms and volume at 0 K. The melts were cooled under a load, which was chosen to bring six trial glasses near their measured densities. So fast a quench leaves more disorder than a real glass has, and the composition may really crystallise or unmix.", "cell": "Number 5 of 6. One cell's values scatter about the glass's.", "atoms_in_the_cell": {"As": 28, "Ga": 18, "S": 52}, "structure": {"method": "A learned potential's quench, last relaxed in r²SCAN+rVV10 by our DFT code.", "cubic_cell_side_angstrom": 13.453, "positions_angstrom": {"As": [[9.58, 4.5, 3.39], [7.68, 2.85, 11.25], [6.72, 9.53, 4.65], [6.39, 7.05, 8.94], [6.82, 5.11, 11.76], [12.63, 8.29, 12.69], [5.95, 4.41, 1.05], [11.97, 8.21, 6.21], [6.33, 13.11, 3.0], [5.73, 2.72, 4.89], [0.07, 0.04, 7.08], [5.87, 2.82, 9.53], [12.06, 1.04, 12.15], [1.12, 2.43, 2.24], [11.91, 10.88, 12.24], [2.25, 6.93, 7.65], [12.94, 11.35, 4.62], [7.75, 11.92, 4.58], [0.18, 11.31, 8.42], [7.5, 1.86, 3.3], [8.38, 6.37, 10.32], [9.71, 7.2, 6.07], [4.82, 4.48, 3.37], [9.02, 4.09, 9.47], [2.02, 6.81, 10.69], [10.35, 12.76, 4.42], [3.53, 1.75, 2.43], [3.27, 10.58, 3.74]], "Ga": [[9.08, 13.17, 7.27], [2.87, 0.42, 13.05], [9.51, 12.71, 0.88], [1.13, 4.03, 8.42], [9.96, 6.89, 0.57], [12.1, 4.64, 5.92], [1.12, 0.68, 9.98], [0.22, 4.09, 11.51], [11.39, 10.4, 8.41], [5.61, 12.16, 12.64], [3.33, 10.13, 7.29], [8.35, 8.53, 3.02], [4.23, 7.65, 3.04], [2.92, 10.66, 11.1], [6.04, 9.94, 9.82], [11.51, 9.84, 2.11], [2.77, 5.28, 0.8], [9.05, 12.47, 10.67]], "S": [[1.34, 8.99, 10.57], [10.05, 5.15, 6.78], [4.16, 11.2, 9.2], [5.52, 6.3, 4.38], [5.37, 9.75, 2.84], [5.0, 4.75, 10.47], [11.54, 8.14, 8.42], [1.34, 2.17, 13.44], [9.75, 11.05, 7.02], [10.88, 7.16, 11.9], [2.38, 8.52, 4.01], [0.8, 13.08, 4.97], [7.32, 3.72, 8.01], [9.67, 4.69, 1.13], [4.84, 0.67, 11.98], [11.74, 3.99, 3.75], [10.25, 10.61, 0.32], [4.19, 11.36, 5.62], [12.06, 7.76, 1.43], [2.09, 0.54, 7.94], [4.06, 7.96, 7.04], [6.99, 13.09, 6.27], [1.83, 2.89, 10.36], [1.08, 9.92, 6.94], [1.58, 12.56, 11.64], [3.9, 1.42, 4.65], [13.41, 6.54, 5.79], [7.26, 11.17, 11.39], [10.45, 0.49, 2.47], [9.8, 6.78, 3.77], [5.35, 7.99, 10.74], [2.98, 4.88, 7.41], [13.0, 3.06, 7.23], [6.63, 2.24, 1.22], [10.32, 1.02, 5.81], [0.14, 5.77, 9.75], [4.17, 10.44, 12.94], [8.72, 0.64, 9.24], [8.05, 8.04, 0.88], [7.23, 12.22, 1.11], [9.72, 0.47, 12.4], [3.18, 13.11, 1.7], [12.29, 0.6, 9.94], [1.52, 4.61, 2.57], [7.26, 9.04, 8.18], [1.12, 5.86, 12.74], [4.17, 7.01, 0.92], [13.28, 11.22, 2.45], [10.07, 9.87, 3.75], [11.64, 3.29, 12.01], [10.39, 10.56, 10.55], [4.11, 3.63, 0.03]]}}, "density": {"method": "The volume that VASP's r²SCAN+rVV10 gave after the learned potential's quench.", "known_error": "It was about 4% under the measured density in 32 chalcogenide glasses and films.", "g_per_cm3": 3.42}, "thermal_conductivity": {"method": "Calculated by the harmonic theory of Allen and Feldman, in r²SCAN+rVV10 without spin, by our plane-wave PAW DFT code. That relaxed the cell's atoms again at its volume, to 0.003 eV/Å, and found its force constants by perturbation theory, at 420 eV and Γ. They were interpolated to 4×4×4 wavevectors. The long-ranged forces of the Born charges are left out in this cell, where the filled and empty levels at that k-point, which may be a defect's, lie within 0.5 eV, and the levels there are smeared by 0.05 eV. A mode's diffusivity sums its couplings to the others by the heat flux, and we gave that sum's delta function a Gaussian's standard deviation of 0.57 meV, which is four spacings of the lower half of the modes. The modes have Bose–Einstein statistics, and the structure is frozen at every temperature. Anharmonicity, the long free paths of sound waves, any electrons' heat and a film's interfaces are left out.", "known_error": "It usually reads low, and it failed its check on changes. For about 35 chalcogenide glasses and films at room temperature, it gave a median of about 0.75 of the measured value, and 0.6 to 1.15 for eight in ten. Most bulk selenides read about 0.7, as did Ge₂Sb₂Te₅, the best-measured film, while one laboratory's films and two Te-rich glasses mostly read high. It followed the changes among bulk Ge–Ga–Se glasses, but among like tellurides it did worse than assuming none. Other temperatures are unchecked, and many such glasses soften or crystallise below 600 K.", "at_300_k_w_per_m_k": 0.209, "along_x_y_and_z_at_300_k_w_per_m_k": [0.163, 0.233, 0.231], "by_temperature_w_per_m_k": {"100 K": 0.172, "150 K": 0.191, "200 K": 0.2, "250 K": 0.206, "300 K": 0.209, "400 K": 0.212, "500 K": 0.214, "600 K": 0.215}}, "run_times": ["r²SCAN+rVV10 relaxation, perturbation theory and Allen–Feldman sums in our DFT code (98 atoms): 673 s on 16 vCPUs (AMD EPYC)."]}